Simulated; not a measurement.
{"formula": "NaVBr4", "space_group": "P-1", "property": "effective masses", "method": {"name": "r²SCAN+U+rVV10 without spin–orbit coupling or phonons, as the bare bands' conductivity masses, averaged over each edge's carriers at 300 K", "program": "The DFT code and BoltzTraP2 26.3.1"}, "notes": ["A carrier's mass is the harmonic mean over directions.", "The distance to the next band is the least at one k-point, among the states within 0.1 eV of the edge.", "A density-of-states mass is that of one band with both spins which would hold as many carriers.", "The moments are held in their order, which a real crystal may have lost at 300 K. Another order, even of nearly the same energy, can halve or double a heavy mass.", "These masses can depend strongly on the U, and with the same U two codes differed by a quarter in one of our tests. Real carriers in such a crystal may hop as small polarons, which are left out.", "Coordinates of k are in the reciprocal axes of the conventional cell.", "The remaining notes are on the crystal's structure and ground state.", "In our tests on five chlorides and bromides, the gap in r²SCAN with a U was up to 1.5 eV too narrow.", "r²SCAN+U+rVV10 can choose the wrong magnetic order, or give one to a crystal that really has none.", "With a U, an order of the d orbitals can distort a crystal far more than it really does."], "caution": "Some of these results are doubtful; see the notes after them.", "values": {"electron_mass_mₑ": 7.7, "electron_masses_by_direction_mₑ": {"at 23° from [1−10]": 4.1, "at 10° from [11−1]": 10, "at 17° from [111]": 19}, "electron_mass_within_layers_mₑ": 8.0, "electron_density_of_states_mass_mₑ": 6.5, "effective_density_of_conduction_states_at_300_K_per_cm3": 4.2e+20, "conduction_bottom_at": "near k = (0.37, 0.41, 0.28)", "distance_to_the_next_conduction_band_of_its_spin_eV": 0.98, "distance_to_the_conduction_bottom_of_the_other_spin_eV": 1.3, "hole_mass_mₑ": 3.0, "hole_masses_by_direction_mₑ": {"at 6° from the normal to the bc plane": 1.4, "at 6° from c": 5.9, "at 2° from b": 9.0}, "hole_mass_within_layers_mₑ": 2.2, "hole_density_of_states_mass_mₑ": 2.6, "effective_density_of_valence_states_at_300_K_per_cm3": 1e+20, "valence_top_at": "zone-boundary point k = (0, 0.5, 0.5)", "distance_to_the_next_valence_band_of_its_spin_eV": 0.27, "distance_to_the_valence_top_of_the_other_spin_eV": 0.4}, "structure": {"cell": {"a": 3.818, "b": 6.12, "c": 7.06, "alpha": 87.87, "beta": 89.93, "gamma": 88.98}, "sites": [["Na", "1a", 0, 0, 0], ["V", "1f", 0.5, 0, 0.5], ["Br", "2i", 0.0037, 0.2356, 0.6372], ["Br", "2i", 0.4922, 0.2474, 0.2079]], "relaxed_in": "r²SCAN+U+rVV10 (U = 1 eV on V)", "starting_structure": "a calculated one from the Alexandria database"}, "ground_state": {"method": "r²SCAN+U+rVV10", "program": "dft", "energy_above_hull_meV_per_atom": 36, "magnetic_order": "ferromagnetic", "kind_of_order_is_decided_in_this_method": false}, "notes_on_the_results": {"notes": ["HSE06 puts the conduction bottom at zone-boundary point k = (0.5, 0.5, 0.5), so the electrons' masses may differ from these.", "HSE06 puts the valence top at Γ, so the holes' masses may differ from these.", "The gap of these bands, 1.08 eV, is well under HSE06's, 2.41, but HSE06 can overstate the gaps of such compounds, so either may be the nearer.", "The remaining notes are on the crystal's structure and ground state.", "The crystal's relaxation began in space group P2/m with 6 atoms in the primitive cell, and didn't keep that symmetry.", "The magnetic order is undecided, since the lowest states are too close to rank with confidence.", "The gap depends on the order: in r²SCAN+U+rVV10 and on the same k-points, another state, with opposed spins and no net moment, has a gap that is 0.05 eV wider."], "on_the_method": {"known_error": "We have no test on magnets or on bands as narrow as its electrons', whose masses depend strongly on the functional and the U, and whose real carriers often hop as small polarons."}}, "run_times": {"this_property": ["r²SCAN+U+rVV10 single point with band energies, 6 runs (6 atoms, 240 k-points, spin-polarised): from 9 s (bands at 162 k-points) to 25 s (bands at 320 k-points) on 16 vCPUs, summing to 1.7 min.", "BoltzTraP2, band interpolation and Boltzmann transport (6 atoms, 5 bands, 690 irreducible k-points): 14 s on 4 vCPUs (AMD EPYC).", "Together these used 28 vCPU-minutes."]}}